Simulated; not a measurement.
{"formula": "Ta4C3", "space_group": "R3m", "property": "electric field gradients and quadrupole couplings", "method": {"name": "r²SCAN", "program": "dft", "known_error": "In our tests on 74 crystals, 83 quadrupole couplings of various elements lay typically 10% from the measured ones, and within 25% four times in five, though small ones can be far off."}, "notes": ["The gradients are for atoms at rest. Vzz is the tensor's principal value of largest size. A coupling is the size of eQVzz/h, for the isotope's tabulated quadrupole moment Q (Stone, IAEA, INDC(NDS)-0833, 2021). A site's number counts its element's sites in the structure's order.", "Spin–orbit coupling is left out, which can move the gradients at and beside Ta. In our tests it moved some heavy elements' by next to nothing, and Bi's in Bi₂Se₃ by over half.", "At C1, C2 and C3, a coarser mesh of k-points may change the gradient by up to a quarter, or by 0.04 × 10²¹ V/m² where it is small."], "caution": "The crystal's structure or ground state is in some doubt; see the notes after the results.", "structure": {"cell": {"a": 3.119, "c": 30.643}, "sites": [["Ta", "3a", 0, 0, 0], ["Ta", "3a", 0, 0, 0.1637], ["Ta", "3a", 0, 0, 0.4147], ["Ta", "3a", 0, 0, 0.5847], ["C", "3a", 0, 0, 0.2926], ["C", "3a", 0, 0, 0.786], ["C", "3a", 0, 0, 0.875]], "relaxed_in": "r²SCAN", "starting_structure": "a calculated one from the Materials Project"}, "values": {"sites": {"Ta1": {"Vzz_1e21_V_per_m2": -8.88, "asymmetry": 0.0, "Vzz_axis": "along c", "isotope": "181Ta", "quadrupole_coupling_size_MHz": 681, "highest_NQR_line_MHz": 146}, "Ta2": {"Vzz_1e21_V_per_m2": -2.81, "asymmetry": 0.0, "Vzz_axis": "along c", "isotope": "181Ta", "quadrupole_coupling_size_MHz": 215, "highest_NQR_line_MHz": 46.1}, "Ta3": {"Vzz_1e21_V_per_m2": -5.69, "asymmetry": 0.0, "Vzz_axis": "along c", "isotope": "181Ta", "quadrupole_coupling_size_MHz": 437, "highest_NQR_line_MHz": 93.5}, "Ta4": {"Vzz_1e21_V_per_m2": -1.68, "asymmetry": 0.0, "Vzz_axis": "along c", "isotope": "181Ta", "quadrupole_coupling_size_MHz": 129, "highest_NQR_line_MHz": 27.6}, "C1": {"Vzz_1e21_V_per_m2": 0.18, "asymmetry": 0.0}, "C2": {"Vzz_1e21_V_per_m2": 0.47, "asymmetry": 0.0}, "C3": {"Vzz_1e21_V_per_m2": -0.2, "asymmetry": 0.0}}}, "ground_state": {"method": "r²SCAN", "program": "dft", "energy_above_hull_meV_per_atom": 59, "magnetic_order": "none"}, "notes_on_the_results": {"notes": ["By Löwdin's projections, Ta1's d orbitals hold 3.94 electrons, and dxy + dx²−y² − (dxz + dyz)/2 − dz² is −0.13, with z along the axis of Vzz; Ta2's d orbitals hold 3.82 electrons, and dxy + dx²−y² − (dxz + dyz)/2 − dz² is +0.05, with z along the axis of Vzz; Ta3's d orbitals hold 3.82 electrons, and dxy + dx²−y² − (dxz + dyz)/2 − dz² is −0.09, with z along the axis of Vzz. These counts move charge from anions to cations, so they compare only between sites with like neighbours, and to about 0.03 electron. A positive imbalance makes Vzz more positive, but uneven p orbitals, which aren't counted, often outweigh it.", "The remaining notes are on the crystal's structure and ground state.", "The crystal lies 59 meV per atom above another structure of this formula, one from our own calculations in space group R-3m."]}, "run_times": {"this_property": ["r²SCAN single point with electric field gradients (7 atoms, 5,292 k-points): 16 s on 16 vCPUs (AMD EPYC).", "r²SCAN single point with electric field gradients (7 atoms, 2,000 k-points): 20 s on 4 vCPUs (AMD EPYC).", "r²SCAN single point (7 atoms, 1,024 k-points): 9 s on 4 vCPUs (AMD EPYC).", "Together these used 6.2 vCPU-minutes."]}}